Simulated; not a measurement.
{"formula": "LaAgSnTe3", "space_group": "P2_1/m", "property": "Seebeck coefficient against doping and temperature", "of": {"carriers": "electrons"}, "method": {"name": "Boltzmann equation at a constant relaxation time, on HSE06's bands with spin–orbit coupling, as our own script fitted them to its levels and r²SCAN's", "program": "The DFT code and BoltzTraP2 26.3.1", "known_error": "In our tests on 16 doped crystals with gaps under 1 eV in r²SCAN, it missed 66 measured coefficients by 20 μV/K in the median, and nine in ten by under 70. Our checks add no k-points between the lines that a note describes, so a value can occasionally be off by several times what they show, above all where many bands cross near an edge, as in a supercell."}, "notes": ["Each mass is that of one parabolic band with as many electrons and the same conductivity or Seebeck coefficient.", "The values without an axis are for grains of all orientations side by side. In so low a symmetry the axes are the conductivity's principal ones, which are found anew at each doping and temperature.", "While one sign of carrier conducts, the coefficient depends on how the relaxation time changes with energy, and not on its length. The second set of values has scattering in proportion to the density of states, which in doped crystals missed measurements by more, nearly always falling short, and sometimes had the wrong sign.", "The highest power factor is sought among the dopings of 10¹⁷ to 10²¹ per cm³ that give the coefficient the carriers' own sign, and leave the Fermi level within 0.5 eV of the gap.", "Doping only moves the Fermi level in the static crystal's bands, which is crude at 10²¹ per cm³. Phonon drag and polarons are left out, and whether the crystal can be so doped or so heated isn't calculated.", "The remaining notes are on the crystal's structure and ground state.", "r²SCAN+rVV10 puts Cu's and Ag's filled d levels too high, so such a compound's gap is typically 0.6 to 1.1 eV too narrow, and can close."], "caution": "Some of these results are doubtful; see the notes after them.", "structure": {"cell": {"a": 9.117, "b": 4.36, "c": 9.734, "beta": 102.48}, "sites": [["Ag", "2e", 0.0784, 0.25, 0.0772], ["La", "2e", 0.1764, 0.25, 0.7387], ["Sn", "2e", 0.6628, 0.25, 0.6546], ["Te", "2e", 0.0931, 0.25, 0.3746], ["Te", "2e", 0.5832, 0.25, 0.3354], ["Te", "2e", 0.7512, 0.25, 0.0018]], "relaxed_in": "r²SCAN+rVV10", "starting_structure": "a calculated one from the Alexandria database"}, "values": {"net_doping_per_cm3": [1e+18, 1e+19, 1e+20, 1e+21], "seebeck_coefficient_microvolt_per_K": {"300 K": [-480, -290, -148, -41], "600 K": [-612, -415, -230, -77], "900 K": [-648, -473, -280, -105]}, "seebeck_coefficient_with_scattering_by_density_of_states_microvolt_per_K": {"300 K": [-387, -193, -49, -31], "600 K": [-507, -312, -139, -43], "900 K": [-509, -385, -200, -57]}, "seebeck_coefficient_by_axis_microvolt_per_K": {"best conducting": {"300 K": [-446, -314, -170, -46], "600 K": [-635, -438, -250, -83], "900 K": [-665, -489, -294, -111]}, "second": {"300 K": [-503, -255, -108, -25], "600 K": [-566, -370, -189, -53], "900 K": [-616, -433, -243, -81]}, "third": {"300 K": [-516, -325, -168, -37], "600 K": [-625, -427, -234, -79], "900 K": [-638, -476, -281, -111]}}, "conductivity_over_relaxation_time_1e18_per_ohm_m_s": {"300 K": [0.046, 0.45, 3.9, 26], "600 K": [0.036, 0.35, 3.3, 25], "900 K": [0.03, 0.3, 2.9, 23]}, "conductivity_over_relaxation_time_by_axis_1e18_per_ohm_m_s": {"best conducting": {"300 K": [0.06, 0.59, 5.9, 52], "600 K": [0.057, 0.57, 5.6, 49], "900 K": [0.053, 0.52, 5.1, 44]}, "second": {"300 K": [0.059, 0.57, 3.9, 16], "600 K": [0.033, 0.33, 2.8, 14], "900 K": [0.023, 0.23, 2.1, 13]}, "third": {"300 K": [0.017, 0.18, 1.9, 12], "600 K": [0.017, 0.17, 1.6, 12], "900 K": [0.015, 0.14, 1.4, 11]}}, "undoped_seebeck_coefficient_microvolt_per_K": {"600 K": 338, "900 K": 202}, "undoped_seebeck_coefficient_with_scattering_by_density_of_states_microvolt_per_K": {"600 K": 746, "900 K": 511}, "undoped_seebeck_coefficient_by_axis_microvolt_per_K": {"best conducting": {"600 K": 380, "900 K": 180}, "second": {"600 K": 526, "900 K": 366}, "third": {"600 K": -246, "900 K": -36}}, "undoped_conductivity_over_relaxation_time_1e18_per_ohm_m_s": {"600 K": 0.00012, "900 K": 0.0074}, "undoped_conductivity_over_relaxation_time_by_axis_1e18_per_ohm_m_s": {"best conducting": {"600 K": 0.0002, "900 K": 0.013}, "second": {"600 K": 0.0001, "900 K": 0.0063}, "third": {"600 K": 4.8e-05, "900 K": 0.0031}}, "undoped_carriers_of_each_sign_per_cm3": {"600 K": 1100000000000000.0, "900 K": 8.4e+16}, "fermi_level_above_the_conduction_band_bottom_eV": {"300 K": [-0.07, -0.01, 0.07, 0.24], "600 K": [-0.23, -0.1, 0.03, 0.23], "900 K": [-0.4, -0.22, -0.04, 0.21]}, "conductivity_mass_in_electron_masses": {"300 K": [0.62, 0.63, 0.72, 1.1], "600 K": [0.79, 0.8, 0.85, 1.1], "900 K": [0.95, 0.95, 0.98, 1.2]}, "seebeck_mass_in_electron_masses": {"300 K": [0.9, 0.94, 1.3, 1.4], "600 K": [1.3, 1.3, 1.3, 1.3], "900 K": [1.3, 1.3, 1.3, 1.3]}, "highest_power_factor_over_relaxation_time_1e10_W_per_m_K2_s": {"300 K": 9.2, "600 K": 21, "900 K": 30}, "doping_at_that_power_factor_per_cm3": {"300 K": 2e+20, "600 K": 3e+20, "900 K": 4e+20}, "seebeck_coefficient_at_that_power_factor_microvolt_per_K": {"300 K": -119, "600 K": -153, "900 K": -168}, "gap_of_these_bands_eV": 1.11}, "ground_state": {"method": "r²SCAN+rVV10", "program": "dft", "energy_above_hull_meV_per_atom": 41, "magnetic_order": "none"}, "notes_on_the_results": {"notes": ["The bands are r²SCAN's, corrected by a fit to HSE06's own levels at 48 k-points. Near the edges the fit misses a point that is left out of it by about 8 meV, on average.", "The bands have a gap of 1.11 eV, against a gap of 0.94 eV in r²SCAN with spin–orbit coupling. HSE06 places f bands only roughly, so these results would be unreliable if the narrow f bands of La lay near a band edge, which this calculation doesn't tell.", "Within 0.3 eV of their bottom, the conduction bands have minima at Γ (one valley), at the zone-boundary point k = (0, 0, 0.5) (one valley, 0.07 eV higher), at Γ (one valley, 0.07 eV higher) and at the zone-boundary point k = (0, 0, 0.5) (one valley, 0.09 eV higher). Here k is in the reciprocal axes of the conventional cell. Valleys with a barrier of under 15 meV between them count as one. Where two bands cross, the interpolation can make the crossing look like a valley.", "The sums count the calculated bands' states within 1.2 eV of the band edges, with BoltzTraP2's limit on the Fermi function's argument (fd._FD_XMAX) set to 60. For the second set, our script finds the mean squared velocity at each energy in bins of 0.005 meV, on up to eight randomly shifted k-meshes.", "BoltzTraP2 interpolated the bands from 1,136 k-points that symmetry leaves distinct, and misses further points near the edges by about 1 meV. The crystal's lattice planes lie up to 9.5 Å apart, so each k-point near a band edge was put on a line of 16 across the zone, at right angles to those planes. As a check, the sums were repeated with lines of half as many, and with a Fourier series that is smoother from one line to the next, each time with other random shifts. That changes the given tables of Seebeck coefficients and conductivities by 1% or less, with a coefficient's size taken as at least 86 μV/K and at most 500.", "The undoped crystal's own electrons and holes change the coefficient by 10 μV/K or more up to 10¹⁸ per cm³ at 900 K, and the second set's often at heavier doping and lower temperature too. Those values hang on the gap, and on giving electrons and holes the same relaxation time.", "The undoped values hang on the gap, and the coefficient above all on the assumption that electrons and holes have the same relaxation time. At 600 and 900 K they hold only for a perfect crystal, since a real one's defects can outnumber so few carriers. At 300 K so few carriers cross the gap that they aren't given."]}, "run_times": {"this_property": ["r²SCAN single point, 2 runs (12 atoms): 13 s (24 k-points) and 23 s (100 k-points) on 4 vCPUs (AMD EPYC).", "r²SCAN single point with band energies (12 atoms, 24 k-points, bands at 85 k-points): 16 s on 16 vCPUs (AMD EPYC).", "r²SCAN single point with band energies (12 atoms, 24 k-points, bands at 22 k-points): 29 s on 4 vCPUs (AMD EPYC).", "r²SCAN+SOC single point with band energies, 8 runs (12 atoms, 24 k-points): from 24 s (bands at 6 k-points) to 77 s (bands at 66 k-points) on 16 vCPUs (Intel Xeon), summing to 7.2 min.", "Gaussian-process model of a hybrid's correction to the bands, 4 runs: 2 s each on 4 vCPUs (AMD EPYC), summing to 8 s.", "HSE06+SOC single point with band energies, 4 runs (12 atoms, 12 k-points, light settings): from 2.0 min to 3.5 min (both of those: bands at 9 k-points) on 32 vCPUs (Intel Xeon), summing to 11 min.", "r²SCAN+SOC single point with band energies, 11 runs (12 atoms, 24 k-points): from 61 s to 2.5 min (both of those: bands at 79 k-points) on 16 vCPUs (Intel Xeon), summing to 18 min.", "BoltzTraP2, band interpolation and Boltzmann transport, 3 runs (12 atoms, 11 bands): from 9 s (571 irreducible k-points) to 18 s (1,136 irreducible k-points) on 4 vCPUs (AMD EPYC), summing to 44 s.", "BoltzTraP2, band interpolation and search for valleys (12 atoms, 11 bands, 274 irreducible k-points): 4 s on 4 vCPUs (AMD EPYC).", "Together these used 13 vCPU-hours."]}}